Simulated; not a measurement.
{"formula": "La4Pt2O", "space_group": "I4/mmm", "property": "optical response and colour of a metal", "method": {"name": "r²SCAN", "program": "dft", "known_error": "In our tests on 21 metals, its reflectance near 633 nm missed the measured one by 4 percentage points in the median, but by 19 to 28 in copper, TiN and AuAl₂, and in an earlier test by 38 in VN."}, "notes": ["The spectrum is that of independent particles, without local fields or spin–orbit coupling. The free electrons' damping isn't calculated, but taken as 0.1 eV. The transitions between bands are smeared by 0.1 eV, and their lifetimes, which would smooth peaks and dips, are left out.", "A reflectance is a flat surface's at normal incidence, and the colour is that of its mirror reflection in daylight. They and ε are means over polarisations. The film is free-standing and has that mean ε, and the sunlight is AM1.5G. The sphere is far smaller than the wavelength, and a value for a range is a mean over photon energy. The dip is the lowest clear local minimum from 390 to 750 nm, and its place is only rough.", "r²SCAN misplaces the f levels of La, so the transitions from or to them are unreliable.", "The lowest plasmon is taken as the first energy at which ε₁ rises through zero with an ε₂ under 2, or under 5 if that zero is sharp. The strongest peak of energy loss can lie far higher. Over 8 eV ε₁ often grazes zero, so the plasmon can be many eV wide, and another zero could have counted. Its energy hasn't been tested against measurement."], "values": {"unscreened_plasma_energy_of_free_electrons_eV": 2.84, "least_unscreened_plasma_energy_over_polarisations_eV": 1.49, "polarisation_of_plasmon_and_onset": "across c", "lowest_plasmon_eV": 8.06, "interband_onset_eV": null, "reflectance_percent": {"450 nm": 31, "550 nm": 50, "633 nm": 48, "650 nm": 47}, "permittivity_at_633_nm": {"ε1": 0.81, "ε2": 15}, "dip_in_reflectance": {"wavelength_nm": 440, "reflectance_percent": 31}, "interband_ε2": {"0.5 eV": 63, "0.75 eV": 33, "1 eV": 21, "1.25 eV": 17, "1.5 eV": 13, "2 eV": 14, "3 eV": 8.3, "5 eV": 6.7}, "colour_CIELAB": {"L*": 74, "a*": -4, "b*": 18, "C*": 19}, "sunlight_absorbed_by_an_opaque_piece_percent": 49, "daylight_through_a_10_nm_film_percent": 38, "width_of_hyperbolic_range_eV": 0.0, "absorption_of_a_small_sphere_in_water_um2_per_um3": {"400 to 700 nm": 22, "700 to 1350 nm": 8.9}, "mean_interband_ε2_from_800_to_2500_nm": 26}, "structure": {"cell": {"a": 4.938, "c": 14.858}, "sites": [["La", "4c", 0, 0.5, 0], ["La", "4e", 0, 0, 0.1881], ["Pt", "4e", 0, 0, 0.372], ["O", "2a", 0, 0, 0]], "relaxed_in": "r²SCAN", "starting_structure": "a calculated one from the Alexandria database"}, "ground_state": {"method": "r²SCAN", "program": "dft", "energy_above_hull_meV_per_atom": 70, "magnetic_order": "none"}, "notes_on_the_results": {"notes": ["The free electrons' plasma energy is 2.84 eV (3.3 across c and 1.5 along c). The plasmon is given for light polarised across c, where the crystal conducts best. That polarisation's ε₁ first rises through zero at 1.76 eV, but with an ε₂ of 13 that is too damped to count as a plasmon. The lowest zero that is sharp, or has little loss, is the plasmon at 8.06 eV.", "Up to 8 eV, the mean ε₂ of the transitions between bands has a local peak of 11 at 3.4 eV. For light polarised across c, the ε₂ of the transitions between bands is already over 1 at 0.3 eV, the lowest energy that is looked at, so no onset is given. A clear window, in which it stays under 1 just above the plasmon, is looked for only where the plasmon lies under 5 eV.", "At 633 nm, by axis, ε is −0.56 + 13i across c and 3.5 + 17i along c.", "Between 0.5 and 5 eV, a small sphere of it in water absorbs with its most prominent peak at 2.48 eV, where its cross-section for each volume is 32 μm² per μm³ and ε is −2.0 + 6.6i for the polarisation that absorbs most. By 5 eV that cross-section has risen further, to 70. The sphere's plasmon needs ε₁ near −3.5 and a small ε₂.", "From 0.3 eV, the lowest energy that is looked at, to 0.88 eV, ε₁ is negative for one polarisation and positive for another, and that is the widest of several such stretches. But to count as hyperbolic it has to be larger in size than ε₂ in both, and no such range is 0.05 eV wide. Within that stretch it comes nearest at 0.30 eV, where ε is −103 + 160i across c and 33 + 81i along c."]}, "run_times": {"this_property": ["r²SCAN single point with independent-particle optics (7 atoms, 392 k-points, 196-point k-mesh for the optics, 153 bands, k·p interpolation between the k-points): 2.2 min on 4 vCPUs (Intel Xeon)."]}}